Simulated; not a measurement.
{"formula": "Ta2Sb2S7", "space_group": "Imm2", "property": "Bader charges", "method": {"name": "r²SCAN+rVV10, with Bader's analysis of the density", "program": "our DFT code", "known_error": "In our tests on over 100 crystals, our DFT code's and VASP's mean charges of an element differed by 0.01 e in the median, and by about 0.3 e at most, in perchlorates, where our DFT code's match a calculation with all the electrons."}, "notes": ["Sites are numbered by element in the order of the structure's list, and are given only where an element's atoms differ by 0.05 e or more.", "A Bader charge is not an oxidation state: in a salt it's usually smaller, and in an alloy it also counts how the atoms share the space.", "Our own script averages the atoms' charges, and gives any maximum of the density on a bond between two like atoms of a non-metal or metalloid to those atoms.", "The values leave out spin–orbit coupling."], "caution": "The crystal's structure or ground state is in some doubt; see the notes after the results.", "structure": {"cell": {"a": 3.467, "b": 13.276, "c": 12.176}, "sites": [["Ta", "2a", 0, 0, 0], ["Ta", "2b", 0, 0.5, 0.2583], ["Sb", "4d", 0, 0.2009, 0.5314], ["S", "2a", 0, 0, 0.6011], ["S", "4d", 0, 0.1147, 0.8477], ["S", "4d", 0, 0.3072, 0.1767], ["S", "4d", 0, 0.3909, 0.5844]], "relaxed_in": "r²SCAN+rVV10", "starting_structure": "a calculated one from the Alexandria database"}, "values": {"mean_charges_e": {"Ta": 1.94, "Sb": 1.12, "S": -0.87}, "charges_of_unlike_sites_e": {"Ta1": 1.91, "Ta2": 1.97, "S1": -0.97, "S2": -0.96, "S3": -0.71, "S4": -0.92}, "mean_basin_volumes_Å3": {"Ta": 12.7, "Sb": 27.3, "S": 24.1}}, "ground_state": {"method": "r²SCAN+rVV10", "program": "our DFT code", "energy_above_hull_meV_per_atom": 108, "magnetic_order": "none"}, "notes_on_the_results": {"notes": ["The basins leave out 11% of the cell, where the density is under 0.001 electrons per bohr³.", "The remaining notes are on the crystal's structure and ground state.", "In r²SCAN+rVV10, a gap as narrow as this crystal's is often half the real one, or less."]}, "run_times": {"this_property": ["Our DFT code, r²SCAN+rVV10 single point with Bader charges (11 atoms, 135 k-points): 52 s on 4 vCPUs (AMD EPYC)."]}}